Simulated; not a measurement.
{"formula": "NbSe3", "space_group": "P2_1/m", "property": "the elastic constants, and the bulk, shear and Young's moduli", "method": {"name": "small strains, starting from the crystal as relaxed in r²SCAN", "program": "our DFT code", "run_in": "r²SCAN", "as_run": ["Our DFT code strained the relaxed crystal, in r²SCAN."], "by_quantity": ["bulk modulus: r²SCAN, Hill's mean"], "in_general": "The cell is strained slightly along each independent direction, its atoms are relaxed, and the elastic constants are read from the stresses, in the ground state's own method and magnetic order. The moduli are Hill's means for a dense polycrystal at 0 K. They say how a perfect crystal gives at first, and nothing of when it yields or breaks. Our DFT code, VASP or ABINIT gives the forces and stresses, and our own scripts fit the constants to them. Outside our DFT code they also relax the atoms, and they correct VASP's stress for its cutoff."}, "notes": ["Our DFT code strained the relaxed crystal, in r²SCAN."], "caution": "Some of these results are doubtful; see the notes after them.", "values": {"bulk_modulus_in_GPa": 31, "shear_modulus_in_GPa": 20, "Young's_modulus_in_GPa": 49}, "structure": {"cell": {"a": 10.329, "b": 3.511, "c": 15.839, "beta": 109.1}, "sites": [["Nb", "2e", 0.033, 0.25, 0.3839], ["Nb", "2e", 0.3384, 0.25, 0.0388], ["Nb", "2e", 0.384, 0.25, 0.708], ["Se", "2e", 0.1215, 0.25, 0.5675], ["Se", "2e", 0.4142, 0.25, 0.2219], ["Se", "2e", 0.4606, 0.25, 0.907], ["Se", "2e", 0.588, 0.25, 0.4088], ["Se", "2e", 0.7614, 0.25, 0.5838], ["Se", "2e", 0.7796, 0.25, 0.252], ["Se", "2e", 0.8238, 0.25, 0.074], ["Se", "2e", 0.8305, 0.25, 0.926], ["Se", "2e", 0.9358, 0.25, 0.7332]], "relaxed_in": "r²SCAN", "starting_structure": "a measured one from the Crystallography Open Database"}, "notes_on_the_results": {"notes": ["Elastic constants in GPa (atoms relaxed under strains of about 2%, x along a and y in the plane of a and b): C₁₁ = 31.7, C₁₂ = 10.6, C₁₃ = 16.4, C₂₂ = 152, C₂₃ = 18.2, C₃₃ = 73.0, C₄₄ = 30.7, C₅₅ = 17.7, C₆₆ = 11.5, C₁₅ = 3.5, C₂₅ = 5.2, C₃₅ = 16.5, C₄₆ = 11.5.", "A polycrystal, by Hill's mean: bulk modulus 31.5 GPa, shear modulus 20.0 GPa, Young's modulus 49.4 GPa, Poisson's ratio 0.24. The crystal is so anisotropic that the mean is only a rough guide, since Reuss's and Voigt's bounds put the bulk modulus between 24.4 and 38.5 GPa and the shear modulus between 13.9 and 26.1 GPa.", "A strain moves atoms by up to 0.14 Å, so a constant may depend on the strain's size."]}, "run_times": {"this_calculation": ["Our DFT code, r²SCAN relaxation in a fixed cell for the elastic constants, 19 runs (24 atoms, 300 k-points): from 4.0 min (4 steps) to 31 min (10 steps) on 16 vCPUs, summing to 3.8 h.", "Our DFT code, r²SCAN single point for the elastic constants (24 atoms, 300 k-points): 50 s on 16 vCPUs (AMD EPYC).", "Together these used 60 vCPU-hours."]}}